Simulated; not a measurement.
{"formula": "YAgOTe", "space_group": "P4/nmm", "property": "spin–orbit splittings at the band edges", "method": {"name": "r²SCAN with spin–orbit coupling", "program": "dft", "known_error": "In our tests on 11 semiconductors with no atom heavier than tellurium, r²SCAN's split-off energies were typically 5% under the measured ones (in Carrier and Wei, arXiv:cond-mat/0403409), while its gaps are usually too narrow, and its spin splittings have had only one test against measurement (Sakano et al., arXiv:1205.3005)."}, "notes": ["The bands, and so the gap, were made self-consistent with spin–orbit coupling, with no atom moved.", "The crystal has an inversion, which with time reversal keeps every level twofold, so no band's spins are split.", "The remaining notes are on the crystal's structure and ground state.", "r²SCAN puts Cu's and Ag's filled d levels too high, so such a compound's gap is typically 0.6 to 1.1 eV too narrow, and can close.", "With spin–orbit coupling a gap in r²SCAN is usually too narrow, so it needn't be nearer the real one than the gap without."], "values": {"r²SCAN_gap_without_the_coupling_eV": 1.78, "r²SCAN_gap_with_the_coupling_eV": 1.62, "valence_top_at": "Γ", "conduction_bottom_at": "Γ", "valence_spin_splitting_meV": 0, "valence_spin_splitting_coefficient_α_eV_Å": 0, "conduction_spin_splitting_meV": 0, "conduction_spin_splitting_coefficient_α_eV_Å": 0}, "structure": {"origin_choice": 2, "cell": {"a": 4.04, "c": 10.012}, "sites": [["Ag", "2a", 0.75, 0.25, 0], ["Y", "2c", 0.25, 0.25, 0.3954], ["O", "2b", 0.75, 0.25, 0.5], ["Te", "2c", 0.25, 0.25, 0.7903]], "relaxed_in": "r²SCAN", "starting_structure": "a calculated one from the Alexandria database"}, "ground_state": {"method": "r²SCAN", "program": "dft", "energy_above_hull_meV_per_atom": 36, "magnetic_order": "none"}, "notes_on_the_results": {"notes": ["Without the coupling, neither edge is a threefold level that lies clear of the other bands, so no split-off energy is given."]}, "run_times": {"this_property": ["r²SCAN+SOC single point with band energies (8 atoms, 64 k-points, with a search for the band edges over many further k-points): 11 s on 16 vCPUs (AMD EPYC)."]}}